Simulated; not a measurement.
{"formula": "CsAs2Te4", "space_group": "P1", "property": "electric field gradients and quadrupole couplings", "method": {"name": "r²SCAN+rVV10", "program": "dft", "known_error": "In our tests on 74 crystals, 83 quadrupole couplings of various elements lay typically 10% from the measured ones, and within 25% four times in five, though small ones can be far off."}, "notes": ["The gradients are for atoms at rest. Vzz is the tensor's principal value of largest size. A coupling is the size of eQVzz/h, for the isotope's tabulated quadrupole moment Q (Stone, IAEA, INDC(NDS)-0833, 2021). A site's number counts its element's sites in the structure's order.", "Spin–orbit coupling is left out, which can move the gradients at and beside Te. In our tests it moved some heavy elements' by next to nothing, and Bi's in Bi₂Se₃ by over half.", "The remaining notes are on the crystal's structure and ground state.", "Without spin–orbit coupling, a narrow gap in r²SCAN+rVV10 of a compound of Sb, Te, Hg or Tl can be too wide as well as too narrow."], "caution": "Some of these results are doubtful; see the notes after them.", "structure": {"cell": {"a": 7.215, "b": 7.594, "c": 10.135, "alpha": 76.72, "beta": 78.34, "gamma": 80.34}, "sites": [["Cs", "1a", 0, 0, 0], ["Cs", "1a", 0.2724, 0.3066, 0.6062], ["As", "1a", 0.0753, 0.9444, 0.48], ["As", "1a", 0.5263, 0.4588, 0.2513], ["As", "1a", 0.6717, 0.5889, 0.8827], ["As", "1a", 0.6965, 0.6517, 0.483], ["Te", "1a", 0.0205, 0.516, 0.9611], ["Te", "1a", 0.0479, 0.6877, 0.3471], ["Te", "1a", 0.2454, 0.7773, 0.6867], ["Te", "1a", 0.5036, 0.3162, 0.0398], ["Te", "1a", 0.5193, 0.7933, 0.1253], ["Te", "1a", 0.7089, 0.9309, 0.5916], ["Te", "1a", 0.7384, 0.3689, 0.692], ["Te", "1a", 0.894, 0.3449, 0.2434]], "relaxed_in": "r²SCAN+rVV10", "starting_structure": "a calculated one from the Alexandria database"}, "values": {"sites": {"Cs1": {"Vzz_1e21_V_per_m2": -5.24, "asymmetry": 0.45, "isotope": "133Cs", "quadrupole_coupling_size_MHz": 0.435, "highest_NQR_line_MHz": 0.091}, "Cs2": {"Vzz_1e21_V_per_m2": 5.57, "asymmetry": 0.45, "isotope": "133Cs", "quadrupole_coupling_size_MHz": 0.462, "highest_NQR_line_MHz": 0.097}, "As1": {"Vzz_1e21_V_per_m2": -12.9, "asymmetry": 0.35, "Vzz_axis": "at 73° to its shortest bond (to Te)", "isotope": "75As", "quadrupole_coupling_size_MHz": 96.7, "highest_NQR_line_MHz": 49.3}, "As2": {"Vzz_1e21_V_per_m2": -17.1, "asymmetry": 0.17, "Vzz_axis": "at 45° to its shortest bond (to Te)", "isotope": "75As", "quadrupole_coupling_size_MHz": 129, "highest_NQR_line_MHz": 64.8}, "As3": {"Vzz_1e21_V_per_m2": -6.91, "asymmetry": 0.55, "Vzz_axis": "at 60° to its shortest bond (to Te)", "isotope": "75As", "quadrupole_coupling_size_MHz": 51.9, "highest_NQR_line_MHz": 27.3}, "As4": {"Vzz_1e21_V_per_m2": -13.0, "asymmetry": 0.32, "Vzz_axis": "at 55° to its shortest bond (to Te)", "isotope": "75As", "quadrupole_coupling_size_MHz": 97.8, "highest_NQR_line_MHz": 49.7}, "Te1": {"Vzz_1e21_V_per_m2": -85.1, "asymmetry": 0.42}, "Te2": {"Vzz_1e21_V_per_m2": -71.1, "asymmetry": 0.41}, "Te3": {"Vzz_1e21_V_per_m2": 51.8, "asymmetry": 0.87}, "Te4": {"Vzz_1e21_V_per_m2": -63.1, "asymmetry": 0.26}, "Te5": {"Vzz_1e21_V_per_m2": 61.3, "asymmetry": 0.68}, "Te6": {"Vzz_1e21_V_per_m2": -62.2, "asymmetry": 0.43}, "Te7": {"Vzz_1e21_V_per_m2": -60.9, "asymmetry": 0.34}, "Te8": {"Vzz_1e21_V_per_m2": -54.7, "asymmetry": 0.45}}}, "ground_state": {"method": "r²SCAN+rVV10", "program": "dft", "energy_above_hull_meV_per_atom": 60, "magnetic_order": "none"}, "notes_on_the_results": {"notes": ["By Löwdin's projections, As1's p orbital along the axis of Vzz holds 1.23 electrons, and the two across it 0.99 each on average; As2's p orbital along the axis of Vzz holds 1.22 electrons, and the two across it 0.96 each on average; As4's p orbital along the axis of Vzz holds 1.20 electrons, and the two across it 0.96 each on average. These counts move charge from anions to cations, so they compare only between sites with like neighbours, and to about 0.03 electron. In our tests such counts followed large changes of a gradient, but not always those of about 10%.", "Where the asymmetry is near 1, Vzz's sign and axis say little."]}, "run_times": {"this_property": ["r²SCAN+rVV10 single point with electric field gradients (14 atoms, 75 k-points): 39 s on 16 vCPUs (Intel Xeon).", "r²SCAN+rVV10 single point (14 atoms, 75 k-points): 56 s on 16 vCPUs (Intel Xeon).", "Together these used 25 vCPU-minutes."]}}